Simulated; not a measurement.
{"formula": "Sc2WC2", "space_group": "C2/c", "property": "optical response and colour of a metal", "method": {"name": "r²SCAN", "program": "dft", "known_error": "In our tests on 21 metals, its reflectance near 633 nm missed the measured one by 4 percentage points in the median, but by 19 to 28 in copper, TiN and AuAl₂, and in an earlier test by 38 in VN."}, "notes": ["The spectrum is that of independent particles, without local fields or spin–orbit coupling. The free electrons' damping isn't calculated, but taken as 0.1 eV. The transitions between bands are smeared by 0.1 eV, and their lifetimes, which would smooth peaks and dips, are left out.", "A reflectance is a flat surface's at normal incidence, and the colour is that of its mirror reflection in daylight. They and ε are means over polarisations. The film is free-standing and has that mean ε, and the sunlight is AM1.5G. The sphere is far smaller than the wavelength, and a value for a range is a mean over photon energy. The dip is the lowest clear local minimum from 390 to 750 nm, and its place is only rough.", "The lowest plasmon is taken as the first energy at which ε₁ rises through zero with an ε₂ under 2, or under 5 if that zero is sharp. The strongest peak of energy loss can lie far higher. Over 8 eV ε₁ often grazes zero, so the plasmon can be many eV wide, and another zero could have counted. Its energy hasn't been tested against measurement."], "structure": {"cell": {"a": 5.47, "b": 9.742, "c": 5.487, "beta": 106.88}, "sites": [["Sc", "4e", 0, 0.0844, 0.25], ["Sc", "4e", 0, 0.7614, 0.25], ["W", "4e", 0, 0.4503, 0.25], ["C", "8f", 0.2296, 0.418, 0.9992]], "relaxed_in": "r²SCAN", "starting_structure": "a calculated one from the Alexandria database"}, "values": {"unscreened_plasma_energy_of_free_electrons_eV": 3.1, "least_unscreened_plasma_energy_over_polarisations_eV": 2.81, "polarisation_of_plasmon_and_onset": "in the direction in which the crystal conducts best", "lowest_plasmon_eV": 16.81, "interband_onset_eV": null, "reflectance_percent": {"450 nm": 36, "550 nm": 34, "633 nm": 44, "650 nm": 45}, "permittivity_at_633_nm": {"ε1": 0.29, "ε2": 11}, "dip_in_reflectance": {"wavelength_nm": 510, "reflectance_percent": 33}, "interband_ε2": {"0.5 eV": 45, "0.75 eV": 31, "1 eV": 25, "1.25 eV": 20, "1.5 eV": 16, "2 eV": 10, "3 eV": 10, "5 eV": 8.8}, "colour_CIELAB": {"L*": 67, "a*": 8, "b*": 2, "C*": 8}, "sunlight_absorbed_by_an_opaque_piece_percent": 52, "daylight_through_a_10_nm_film_percent": 44, "width_of_hyperbolic_range_eV": 0.0, "absorption_of_a_small_sphere_in_water_um2_per_um3": {"400 to 700 nm": 17, "700 to 1350 nm": 7.8}, "mean_interband_ε2_from_800_to_2500_nm": 26}, "ground_state": {"method": "r²SCAN", "program": "dft", "energy_above_hull_meV_per_atom": 0, "magnetic_order": "none"}, "notes_on_the_results": {"notes": ["The free electrons' plasma energy is 3.10 eV (3.5 at 41° from a, 3.0 at 25° from c and 2.8 along b). The plasmon is given for light polarised in the direction in which the crystal conducts best. That polarisation's ε₁ first rises through zero at 2.24 eV, but with an ε₂ of 6.8 that is too damped to count as a plasmon. The lowest zero that is sharp, or has little loss, is the plasmon at 16.81 eV.", "Up to 8 eV, the mean ε₂ of the transitions between bands has a local peak of 11 at 3.2 eV. For light polarised in the direction in which the crystal conducts best, the ε₂ of the transitions between bands is already over 1 at 0.3 eV, the lowest energy that is looked at, so no onset is given. A clear window, in which it stays under 1 just above the plasmon, is looked for only where the plasmon lies under 5 eV.", "At 633 nm, by axis, ε is −4.4 + 11i at 46° from a, 0.64 + 11i along b and 4.7 + 11i at 29° from c. Depending on the polarisation, the reflectance runs from 39 to 51%, a contrast of 12 points.", "Between 0.5 and 5 eV, a small sphere of it in water absorbs with its most prominent peak at 2.16 eV, where its cross-section for each volume is 20 μm² per μm³ and ε is −0.73 + 7.3i for the polarisation that absorbs most. By 5 eV that cross-section has risen further, to 42. The sphere's plasmon needs ε₁ near −3.5 and a small ε₂.", "From 0.72 eV to 2.24 eV, ε₁ is negative for one polarisation and positive for another, and that is the widest of several such stretches. But to count as hyperbolic it has to be larger in size than ε₂ in both, and no such range is 0.05 eV wide. Within that stretch it comes nearest at 1.95 eV, where ε is −4.5 + 11i at 46° from a and 4.6 + 11i at 29° from c."]}, "run_times": {"this_property": ["r²SCAN single point with independent-particle optics (10 atoms, 8×8×8 k-mesh, 119 bands, k·p interpolation between the k-points): 41 s on 16 vCPUs (AMD EPYC)."]}}